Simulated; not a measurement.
{"formula": "NiTiMoO6", "space_group": "P4_2nm", "property": "electric field gradients and quadrupole couplings", "method": {"name": "r²SCAN+U (U = 2.4 eV on Ni, 1.4 eV on Ti and 2.7 eV on Mo)", "program": "our DFT code", "known_error": "In our tests on 74 crystals, none a known magnet or with a U, 83 quadrupole couplings lay typically 10% from the measured ones, but small ones can be far off, and in four salts with nearly degenerate d orbitals Fe's Mössbauer splittings were mostly 1.6 to 3 times too large."}, "notes": ["The gradients are for atoms at rest. Vzz is the tensor's principal value of largest size. A coupling is the size of eQVzz/h, for the isotope's tabulated quadrupole moment Q (Stone, IAEA, INDC(NDS)-0833, 2021). A site's number counts its element's sites in the structure's order.", "The gradient at Ni is less sure than the known error says. In our repeats of gradients over 0.3 × 10²¹ V/m² that passed our other checks, our DFT code's and VASP's sizes differed by over a quarter at 17 of 48 sites of Ni and 12 of 44 of Ir, against 4% of all others.", "The gradients are those of the magnetic state, whose order, uneven filling of the orbitals or slight distortion can give a site a gradient or an asymmetry that the structure's symmetry forbids. Where it makes a site's atoms differ, the largest is given. An NQR line leaves out the hyperfine field of that order, which would split it.", "The remaining notes are on the crystal's structure and ground state.", "In our tests on oxides of divalent Mn or Ni, the gap in r²SCAN with a U was mostly too narrow, by up to 1.8 eV.", "r²SCAN+U can choose the wrong magnetic order, or give one to a crystal that really has none."], "caution": "Some of these results are doubtful; see the notes after them.", "values": {"sites": {"Ni": {"Vzz_1e21_V_per_m2": 0.76, "asymmetry": 0.85, "isotope": "61Ni", "quadrupole_coupling_size_MHz": 2.98, "highest_NQR_line_MHz": 1.66}, "Ti": {"Vzz_1e21_V_per_m2": 0.36, "asymmetry": 0.06, "Vzz_axis": "at right angles to c", "isotope": "49Ti", "quadrupole_coupling_size_MHz": 2.14, "highest_NQR_line_MHz": 0.458}, "Mo": {"Vzz_1e21_V_per_m2": -2.17, "asymmetry": 0.1, "isotope": "95Mo", "quadrupole_coupling_size_MHz": 1.16, "highest_NQR_line_MHz": 0.346}, "O1": {"Vzz_1e21_V_per_m2": 3.18, "asymmetry": 0.32, "isotope": "17O", "quadrupole_coupling_size_MHz": 1.97, "highest_NQR_line_MHz": 0.579}, "O2": {"Vzz_1e21_V_per_m2": -3.34, "asymmetry": 0.73, "isotope": "17O", "quadrupole_coupling_size_MHz": 2.07, "highest_NQR_line_MHz": 0.572}, "O3": {"Vzz_1e21_V_per_m2": -3.66, "asymmetry": 0.93, "isotope": "17O", "quadrupole_coupling_size_MHz": 2.27, "highest_NQR_line_MHz": 0.607}}}, "structure": {"cell": {"a": 4.645, "c": 8.86}, "sites": [["Ni", "2a", 0, 0, 0], ["Ti", "2a", 0, 0, 0.3286], ["Mo", "2a", 0, 0, 0.6661], ["O", "4c", 0.189, 0.189, 0.5027], ["O", "4c", 0.2018, 0.2018, 0.82], ["O", "4c", 0.2061, 0.2061, 0.1729]], "relaxed_in": "r²SCAN+U (U = 2.4 eV on Ni, 1.4 eV on Ti and 2.7 eV on Mo)", "starting_structure": "a calculated one from the Alexandria database"}, "ground_state": {"method": "r²SCAN+U", "program": "our DFT code", "energy_above_hull_meV_per_atom": 57, "magnetic_order": "antiferromagnetic"}, "notes_on_the_results": {"notes": ["Among the atoms of Ti, Vzz lies along 2 different directions.", "Where the asymmetry is near 1, Vzz's sign and axis say little."]}, "run_times": {"this_property": ["Our DFT code, r²SCAN+U single point with electric field gradients (36 atoms, 96 k-points, spin-polarised): 77 s on 16 vCPUs (AMD EPYC)."]}}